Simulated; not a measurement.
{"formula": "CaZnSn", "space_group": "P6_3mc", "property": "plasma frequency and Fermi velocity", "method": {"name": "r²SCAN", "program": "The DFT code and BoltzTraP2 26.3.1", "known_error": "In our tests on 28 metals, its plasma frequencies missed the measured ones by 13% in the median and were mostly too high, most of all in the magnets Fe and FeSn, at 1.7 and 2.6 times the measured."}, "notes": ["BoltzTraP2 interpolated the bands from 120 irreducible k-points. The sums over the Fermi surface are at 300 K, without spin–orbit coupling. The plasma frequency is Drude's, unscreened. All electrons are taken to have one mean free path λ, which isn't calculated. Correlations that make electrons heavier are left out."], "values": {"plasma_frequency_eV": 1.65, "rms_fermi_velocity_1e5_m_per_s": 5.38, "resistivity_times_mean_free_path_1e-16_ohm_m2": 103, "lowest_plasma_frequency_eV": 1.29, "highest_plasma_frequency_eV": 1.8, "resistivity_times_mean_free_path_along_best_axis_1e-16_ohm_m2": 87.4, "resistivity_times_mean_free_path_along_worst_axis_1e-16_ohm_m2": 163}, "structure": {"cell": {"a": 4.644, "c": 7.58}, "sites": [["Ca", "2a", 0, 0, 0], ["Zn", "2b", "1/3", "2/3", 0.1885], ["Sn", "2b", "1/3", "2/3", 0.7804]], "relaxed_in": "r²SCAN", "starting_structure": "a measured one from the Crystallography Open Database"}, "ground_state": {"method": "r²SCAN", "program": "dft", "energy_above_hull_meV_per_atom": 0, "magnetic_order": "none"}, "notes_on_the_results": {"notes": ["The plasma frequency is 1.80 eV in the ab plane and 1.29 along c, with a root mean square of 1.65.", "The resistivity times λ is 87.4 × 10⁻¹⁶ Ω m² in the ab plane and 163 along c, with a harmonic mean of 103."]}, "run_times": {"this_property": ["r²SCAN single point with band energies, 2 runs (6 atoms, 486 k-points): 22 s (bands at 120 k-points) and 24 s (bands at 56 k-points) on 4 vCPUs.", "r²SCAN single point with band energies (6 atoms, 486 k-points, bands at 320 k-points): 14 s on 16 vCPUs (Intel Xeon).", "BoltzTraP2, band interpolation and Boltzmann transport, 2 runs (6 atoms): 4 s (5 bands, 56 irreducible k-points) and 4 s (4 bands, 120 irreducible k-points) on 4 vCPUs (AMD EPYC).", "Together these used 7.3 vCPU-minutes."]}}